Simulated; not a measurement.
{"formula": "MoN2", "space_group": "P6_3/mmc", "property": "dielectric response", "method": {"name": "r²SCAN perturbation theory, at 0 K", "program": "dft", "known_error": "In our tests against measurements, in r²SCAN, electronic permittivities over 5, in transition metals' compounds, were typically 16% too high (12 crystals), and static ones under 20 in those compounds were 13% off (10, mostly measured at room temperature)."}, "notes": ["In our tests on crystals that have gaps under 1.5 eV and no Pb or Bi, the electronic permittivity was up to 40% off.", "The indices and the reflectance, at normal incidence, hold well below the gap and above the vibrations, and the polarisability is by Clausius and Mossotti's relation. A single permittivity is a mean over directions, and the single index and the reflectance follow from the mean electronic permittivity. The principal indices are listed lowest first, and the birefringence is their spread.", "Tensors have x along a and y in the plane of a and b, and a Born tensor is that of the atom at its site's listed position, with a row for each direction of the field.", "The listed frequencies are harmonic, at Γ and transverse, with each degenerate set given once. Stability away from Γ wasn't calculated.", "The remaining notes are on the crystal's structure and ground state.", "The gap in r²SCAN is typically 20 to 30% too narrow, by our tests."], "caution": "Some of these results are doubtful; see the notes after them.", "structure": {"cell": {"a": 2.912, "c": 7.715}, "sites": [["Mo", "2c", "1/3", "2/3", 0.25], ["N", "4e", 0, 0, 0.0893]], "relaxed_in": "r²SCAN", "starting_structure": "a calculated one from the Open Quantum Materials Database"}, "values": {"static_permittivity": 15.9, "electronic_permittivity": 15.9, "ionic_permittivity": 0.04, "refractive_index": 3.99, "principal_refractive_indices": [3.599, 4.165, 4.165], "birefringence": 0.566, "reflectance_below_the_gap": 0.359, "electronic_polarisability_Å3_per_formula_unit": 5.63, "static_permittivity_tensor": [[17.4, 0, 0], [0, 17.4, 0], [0, 0, 13.0]], "electronic_permittivity_tensor": [[17.3, 0, 0], [0, 17.3, 0], [0, 0, 13.0]], "born_charges_e": [{"site": "Mo", "mean": 0.05, "tensor": [[0.39, 0, 0], [0, 0.39, 0], [0, 0, -0.64]]}, {"site": "N", "mean": -0.03, "tensor": [[-0.2, 0, 0], [0, -0.2, 0], [0, 0, 0.32]]}], "infrared_active_frequencies_cm-1": [561, 772], "permittivity_that_each_adds": [0.03, 0.02], "other_optical_frequencies_cm-1": [160, 362, 478, 617, 669, 706, 1121, 1124], "highest_polar_longitudinal_frequency_cm-1": 774}, "ground_state": {"method": "r²SCAN", "program": "dft", "energy_above_hull_meV_per_atom": 32, "magnetic_order": "none"}, "notes_on_the_results": {"notes": ["The k-mesh may be coarse for the vibrations. It wasn't refined further, since a small error in their forces would change the static permittivity by under 4%.", "The least direct gap is only 1.30 eV in r²SCAN, whose gaps are usually too narrow, so the electronic permittivity and the figures that grow with it may be too large. In our tests r²SCAN's ε∞ was 7% above measurement in GaAs, but 29% in Cu₂O, whose band edge has d states.", "The lowest optical vibration's kinetic energy is 89% Mo and 11% N, and the highest one's 100% N.", "The structure's symmetry forbids piezoelectricity."]}, "run_times": {"this_property": ["r²SCAN DFPT Γ-point phonons, permittivity and Born charges with their ground state (6 atoms, 484 k-points, further k-points of its own for the field's response): 13 s on 16 vCPUs (AMD EPYC)."]}}